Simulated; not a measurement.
{"formula": "P4O6S4", "space_group": "I-4c2", "property": "band gap under pressure", "method": {"name": "r²SCAN+rVV10, from cells of slightly less and more volume with the shape and atoms relaxed, at 0 K", "program": "dft", "known_error": "In our tests of r²SCAN on nine mostly stiff crystals without moments, the gap's dE/d ln V was on average 1.0 eV from the measured one and its dE/dP 7 meV per GPa, though a soft crystal's error per GPa can be many times that."}, "notes": ["Its molecules, chains or layers are only weakly bound to one another, so the modulus, and any slope per GPa, is rough.", "The remaining notes are on the crystal's structure and ground state.", "In a crystal of molecules, the gap in r²SCAN+rVV10 was typically 35 to 45% narrower than by G₀W₀ in our tests."], "structure": {"cell": {"a": 8.863, "c": 13.517}, "sites": [["P", "16i", 0.0498, 0.1535, 0.0749], ["O", "8f", 0, 0, 0.1312], ["O", "16i", 0.089, 0.1779, 0.499], ["S", "16i", 0.1015, 0.318, 0.1543]], "relaxed_in": "r²SCAN+rVV10", "starting_structure": "a measured one from the Crystallography Open Database"}, "values": {"gap_slope_with_pressure_meV_per_GPa": null, "gap_slope_with_log_volume_eV": null, "least_direct_gap_slope_with_log_volume_eV": 3.24, "hydrostatic_bulk_modulus_GPa": 10.0}, "ground_state": {"method": "r²SCAN+rVV10", "program": "dft", "energy_above_hull_meV_per_atom": 29, "band_gap_eV": 4.4, "magnetic_order": "none"}, "notes_on_the_results": {"notes": ["With 2% less and more volume (steps of 0.02 in ln V), and the shape and atoms relaxed, the pressure changes by +0.22 and −0.18 GPa, which is a bulk modulus of 10.0 GPa. Each 1% of volume changes a by 0.32% and c by 0.35%.", "The r²SCAN+rVV10 gap changes by −66 meV when squeezed and by +49 meV when stretched. Those make no single slope, as the bottom of the conduction bands moves to another k-point when stretched. The squeezed side alone gives a dE/d ln V of 3.31 eV and the stretched side 2.44, and neither counts as a result.", "The least direct gap changes by −66 meV when squeezed and by +63 meV when stretched, so its dE/d ln V is 3.24 eV and its dE/dP is −323.1 meV per GPa.", "The remaining notes are on the crystal's structure and ground state.", "Its volume ends 6% smaller than in the measured structure from which it began. The calculation leaves out thermal and zero-point expansion."]}, "run_times": {"this_property": ["r²SCAN+rVV10 relaxation in a fixed cell, 5 runs (28 atoms, 75 k-points): from 14 s (1 step) to 47 s (5 steps) on 16 vCPUs (Intel Xeon), summing to 2.2 min.", "r²SCAN+rVV10 single point with band energies, 3 runs (28 atoms, 16 k-points, bands at 32 k-points): 17 to 24 s each on 16 vCPUs (Intel Xeon), summing to 61 s.", "Together these used 52 vCPU-minutes."]}}